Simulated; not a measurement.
{"formula": "Sc8Ru2Ga", "space_group": "Imm2", "property": "Bader charges", "method": {"name": "r²SCAN, with Bader's analysis of the density", "program": "our DFT code", "known_error": "In our tests on over 100 crystals, our DFT code's and VASP's mean charges of an element differed by 0.01 e in the median, and by about 0.3 e at most, in perchlorates, where our DFT code's match a calculation with all the electrons."}, "notes": ["Sites are numbered by element in the order of the structure's list, and are given only where an element's atoms differ by 0.05 e or more.", "A Bader charge is not an oxidation state: in a salt it's usually smaller, and in an alloy it also counts how the atoms share the space.", "Our own script averages the atoms' charges, and gives any maximum of the density on a bond between two like atoms of a non-metal or metalloid to those atoms.", "Electrons between the atoms, as in an electride, count as an atom's unless the density has a maximum there."], "structure": {"cell": {"a": 4.807, "b": 14.65, "c": 6.443}, "sites": [["Sc", "2a", 0, 0, 0], ["Sc", "2b", 0, 0.5, 0.2155], ["Sc", "4d", 0, 0.166, 0.6317], ["Sc", "4d", 0, 0.2099, 0.0936], ["Sc", "4d", 0, 0.3877, 0.7765], ["Ru", "4d", 0, 0.3301, 0.3976], ["Ga", "2a", 0, 0, 0.4222]], "relaxed_in": "r²SCAN", "starting_structure": "a calculated one from the Alexandria database"}, "values": {"mean_charges_e": {"Sc": 1.27, "Ru": -3.74, "Ga": -2.65}, "charges_of_unlike_sites_e": {"Sc1": 1.22, "Sc2": 1.32, "Sc3": 1.35, "Sc4": 1.22, "Sc5": 1.23}, "mean_basin_volumes_Å3": {"Sc": 13.6, "Ru": 40.7, "Ga": 36.4}}, "ground_state": {"method": "r²SCAN", "program": "our DFT code", "energy_above_hull_meV_per_atom": 28, "magnetic_order": "none"}, "run_times": {"this_property": ["Our DFT code, r²SCAN single point with Bader charges (11 atoms, 432 k-points): 20 s on 16 vCPUs (AMD EPYC)."]}}